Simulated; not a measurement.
{"formula": "LiTlTeS3", "space_group": "Cmcm", "property": "Bader charges", "method": {"name": "r²SCAN, with Bader's analysis of the density", "program": "our DFT code", "known_error": "In our tests on over 100 crystals, our DFT code's and VASP's mean charges of an element differed by 0.01 e in the median, and by about 0.3 e at most, in perchlorates, where our DFT code's match a calculation with all the electrons."}, "notes": ["Sites are numbered by element in the order of the structure's list, and are given only where an element's atoms differ by 0.05 e or more.", "A Bader charge is not an oxidation state: in a salt it's usually smaller, and in an alloy it also counts how the atoms share the space.", "Our own script averages the atoms' charges, and gives any maximum of the density on a bond between two like atoms of a non-metal or metalloid to those atoms.", "Electrons between the atoms, as in an electride, count as an atom's unless the density has a maximum there.", "The values leave out spin–orbit coupling."], "structure": {"cell": {"a": 3.885, "b": 13.606, "c": 10.55}, "sites": [["Li", "4c", 0, 0.4324, 0.25], ["Tl", "4c", 0, 0.7175, 0.25], ["Te", "4a", 0, 0, 0], ["S", "4c", 0, 0.037, 0.25], ["S", "8f", 0, 0.3685, 0.0368]], "relaxed_in": "r²SCAN", "starting_structure": "a calculated one from the Alexandria database"}, "values": {"mean_charges_e": {"Li": 0.88, "Tl": 0.63, "Te": 1.2, "S": -0.9}, "charges_of_unlike_sites_e": {"S1": -0.97, "S2": -0.87}, "mean_basin_volumes_Å3": {"Li": 3.5, "Tl": 30.3, "Te": 20.1, "S": 28.5}}, "ground_state": {"method": "r²SCAN", "program": "our DFT code", "energy_above_hull_meV_per_atom": 73, "magnetic_order": "none"}, "run_times": {"this_property": ["Our DFT code, r²SCAN single point with Bader charges (12 atoms, 432 k-points): 11 s on 16 vCPUs (Intel Xeon)."]}}